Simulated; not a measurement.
{"formula": "WSb2O6", "space_group": "P-1", "property": "point defect", "of": {"defect": "interstitial H"}, "method": {"name": "DD-RSH-CAM supercell at one k-point, with the atoms held where r²SCAN left them after a search in PBEsol, and corrected for its size", "program": "VASP 6.6.1, with our DFT code for the band gap and the permittivities, and pydefect 0.10.1 for the correction", "known_error": "Hydrogen's levels were 0.13 eV from measured ones on average in eight semiconductors."}, "notes": ["Charges from +1 to −1 were calculated, in a supercell of 72 atoms whose images lie 10.0 Å apart. There, at one mean-value k-point, away from Γ, VASP relaxed 13 defect structures with PBEsol, and then, with r²SCAN, the best at each charge that the defect held. A relaxation stops, often at its first step in the second functional, once it is predicted to gain under 4 meV more in the first or 8 meV in the second, and that gain is counted. One that runs out of steps may have up to 50 meV left. The size correction (after Kumagai and Oba) uses a static permittivity of 19 to 76 by axis.", "Only its likeliest places were calculated, so a lower one may have been missed. Only the nearest neighbours are listed, so longer bonds may be left out.", "The remaining notes are on the crystal's structure and ground state.", "The gap in r²SCAN is typically 20 to 30% too narrow, by our tests."], "caution": "Some of these results are doubtful; see the notes after them.", "structure": {"cell": {"a": 7.471, "b": 7.501, "c": 10.252, "alpha": 70.81, "beta": 71.17, "gamma": 83.31}, "sites": [["W", "2i", 0.2277, 0.2714, 0.0107], ["W", "2i", 0.2681, 0.7734, -0.0002], ["Sb", "2i", 0.0683, 0.1255, 0.671], ["Sb", "2i", 0.1279, 0.5683, 0.6682], ["Sb", "2i", 0.3787, 0.9235, 0.3335], ["Sb", "2i", 0.425, 0.374, 0.3319], ["O", "2i", 0.0246, 0.7439, 0.9432], ["O", "2i", 0.0895, 0.7337, 0.1866], ["O", "2i", 0.1241, 0.8023, 0.434], ["O", "2i", 0.1942, 0.3774, 0.5635], ["O", "2i", 0.2424, 0.0895, 0.1852], ["O", "2i", 0.2504, 0.4747, 0.0599], ["O", "2i", 0.2453, 0.0253, 0.9435], ["O", "2i", 0.2659, 0.4031, 0.813], ["O", "2i", 0.3079, 0.1173, 0.4354], ["O", "2i", 0.3833, 0.69, 0.5626], ["O", "2i", 0.4011, 0.7576, 0.8147], ["O", "2i", 0.4749, 0.7541, 0.0577]], "relaxed_in": "r²SCAN", "starting_structure": "a calculated one from the Materials Cloud three-dimensional crystals database, as copied in the data set Massive Atomic Diversity"}, "values": {"host_band_gap_eV": 2.97, "stable_charges": [1, 0], "transition_levels": [{"charges": "+1/0", "above_valence_band_eV": null, "below_conduction_band_eV": null}]}, "ground_state": {"method": "r²SCAN", "program": "our DFT code", "energy_above_hull_meV_per_atom": 0, "magnetic_order": "none"}, "notes_on_the_results": {"notes": ["VASP then ran DD-RSH-CAM on four of the defect's structures and on the perfect cell, with the atoms held. Those are the states that were stable in r²SCAN or might become so, and the hybrid hasn't tested any other charge. The valence-band top is the perfect cell's highest level, moved by r²SCAN's step from its k-point to the true top, and the gap of 3.0 eV is DD-RSH-CAM's by our DFT code. These values leave out spin–orbit coupling, which narrows the ground state's gap by 0.02 eV. DD-RSH-CAM's share of exact exchange falls from 100% at short range to 19% at long range, which is the inverse of the crystal's electronic permittivity, and is half way between at 0.4 Å. Where a band edge is made of d levels whose shell isn't full, DD-RSH-CAM's gap can be far too wide: by 1 to 3 eV in the monoxides from MnO to NiO (Liu et al., 2020, J. Phys.: Condens. Matter 32, 015502). In our tests it is 0.7 eV too wide in TiO₂, whose shell is empty, and in LiCoO₂, whose cobalt has no moment, it is 6.5 eV where HSE06 gives 4.2.", "A carrier that is widely spread in r²SCAN isn't shown to be localised in the hybrid. In so small a cell its exchange with itself and the size correction then make its level too deep, so that isn't settled.", "As the Fermi level rises through the gap, the defect's charge goes from +1 to 0. (+1/0) isn't settled, and came out 2.75 eV above the valence-band top and 0.22 eV below the conduction-band bottom. No negative state was found to be stable in the gap.", "Counting from the valence-band top, the study from r²SCAN's energies, in HSE06's gap of 2.4 eV, has (+1/0) shallow, about 0.011 eV from the conduction-band bottom by a hydrogen-like model.", "At a charge of +1, it has 1 O at 0.98 Å. At a charge of 0, with one unpaired electron and 83% of the atoms' spin on eight W, it has 1 O at 0.99 Å."]}, "run_times": {"this_property": ["Our DFT code, r²SCAN DFPT permittivity and Born charges with their ground state (36 atoms, 40 k-points, further k-points of its own for the field's response): 3.0 min on 16 vCPUs (AMD EPYC).", "Our DFT code, RPA@r²SCAN dielectric matrix at one q-point with its ground state (36 atoms, 2 k-points, 2,142 empty bands, 100 eV screening cutoff): 3.4 min on 16 vCPUs (Intel Xeon).", "Our DFT code, DD-RSH-CAM single point (36 atoms, 18 k-points): 3.0 min on 32 vCPUs (Intel Xeon).", "Our DFT code, r²SCAN single point (36 atoms, 18 k-points): 23 s on 4 vCPUs (Intel Xeon 6975P-C).", "Our DFT code, HSE06 single point (36 atoms, 18 k-points): 93 s on 32 vCPUs (AMD EPYC).", "Our DFT code, r²SCAN single point with band energies (36 atoms, 45 k-points, bands at 4 k-points): 56 s on 4 vCPUs (Intel Xeon 6975P-C).", "Our DFT code, r²SCAN DFPT Γ-point phonons, permittivity and Born charges with their ground state (36 atoms, 40 k-points, further k-points of its own for the field's response): 6.6 min on 16 vCPUs (AMD EPYC).", "Our DFT code, r²SCAN DFPT Γ-point phonons with their ground state (36 atoms, 140 k-points): 23 min on 16 vCPUs (AMD EPYC).", "pydefect, finite-size charge corrections, 16 runs: 2 to 3 s each on 4 vCPUs, summing to 42 s.", "Its runs, timed or not, include those on the perfect crystal, and the semilocal search for the defect's structures."]}}